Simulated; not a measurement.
{"formula": "Tm8CoIn3", "space_group": "P6_3mc", "property": "electric field gradients and quadrupole couplings", "method": {"name": "r²SCAN", "program": "our DFT code", "known_error": "In our tests on 74 crystals, none a known magnet or with a U, 83 quadrupole couplings lay typically 10% from the measured ones, but small ones can be far off, and in four salts with nearly degenerate d orbitals Fe's Mössbauer splittings were mostly 1.6 to 3 times too large."}, "notes": ["The gradients are for atoms at rest. Vzz is the tensor's principal value of largest size. A coupling is the size of eQVzz/h, for the isotope's tabulated quadrupole moment Q (Stone, IAEA, INDC(NDS)-0833, 2021). A site's number counts its element's sites in the structure's order.", "Spin–orbit coupling is left out, which can move the gradients at and beside In. In our tests it moved some heavy elements' by next to nothing, and Bi's in Bi₂Se₃ by over half.", "The gradients are those of the magnetic state, whose order, uneven filling of the orbitals or slight distortion can give a site a gradient or an asymmetry that the structure's symmetry forbids. Where it makes a site's atoms differ, the largest is given. An NQR line leaves out the hyperfine field of that order, which would split it.", "In our tests on five metals of lanthanides with 4f in the core, each relaxed in both codes, our DFT code's and VASP's gradients at atoms other than the lanthanide and Pt differed by up to a quarter, and small ones and their asymmetries by more.", "Any hyperfine field from the 4f moments of Tm is left out.", "The remaining notes are on the crystal's structure and ground state.", "Tm is calculated as trivalent, with its 4f electrons held in the core, so their moment and levels are left out. Its PAW file is pslibrary's, regenerated with an added f projector that was set by agreement with VASP."], "caution": "Some of these results are doubtful; see the notes after them.", "values": {"sites": {"Tm1": {"Vzz_1e21_V_per_m2": null}, "Tm2": {"Vzz_1e21_V_per_m2": null}, "Tm3": {"Vzz_1e21_V_per_m2": null}, "Tm4": {"Vzz_1e21_V_per_m2": null}, "Co": {"Vzz_1e21_V_per_m2": 1.09, "asymmetry": 0.0, "isotope": "59Co", "quadrupole_coupling_size_MHz": 11.1, "highest_NQR_line_MHz": 2.38}, "In": {"Vzz_1e21_V_per_m2": 4.97, "asymmetry": 0.82, "Vzz_axis": "towards a neighbouring Tm", "isotope": "115In", "quadrupole_coupling_size_MHz": 92.8, "highest_NQR_line_MHz": 14.6}}}, "structure": {"cell": {"a": 10.145, "c": 6.904}, "sites": [["Tm", "2a", 0, 0, 0], ["Tm", "2b", "1/3", "2/3", 0.0973], ["Tm", "6c", 0.1786, 0.8214, 0.7801], ["Tm", "6c", 0.4646, 0.5354, 0.4885], ["Co", "2b", "1/3", "2/3", 0.7123], ["In", "6c", 0.163, 0.837, 0.2397]], "relaxed_in": "r²SCAN", "starting_structure": "a calculated one from the Materials Project"}, "ground_state": {"method": "r²SCAN", "program": "our DFT code", "energy_above_hull_meV_per_atom": 0, "magnetic_order_without_4f_moments": "antiferromagnetic", "kind_of_order_is_decided_in_this_method": false}, "notes_on_the_results": {"notes": ["In 10²¹ V/m², Vzz comes out as −11.2 (asymmetry 0.00) at Tm1, −2.19 (asymmetry 0.00) at Tm2, −13.0 (asymmetry 0.60) at Tm3 and −12.0 (asymmetry 0.54) at Tm4. That isn't given as a value, since the 4f electrons are frozen as a round shell, which leaves out their own gradient.", "By Löwdin's projections, In's p orbital along the axis of Vzz holds 0.88 electrons, and the two across it 0.94 each on average. These counts move charge from anions to cations, so they compare only between sites with like neighbours, and to about 0.03 electron. In our tests an imbalance of under 0.2 electron followed the gradient poorly.", "At Co, a coarser mesh of k-points may change the gradient by up to a quarter, or by 0.04 × 10²¹ V/m² where it is small.", "Where the asymmetry is near 1, Vzz's sign and axis say little.", "The remaining notes are on the crystal's structure and ground state.", "The magnetic order is undecided, since the lowest states are too close to rank with confidence. DFT often gives a metal weak moments, outside its 4f shells, that the real one lacks, so this one's may not be real."]}, "run_times": {"this_property": ["Our DFT code, r²SCAN single point with electric field gradients, 2 runs (48 atoms, spin-polarised): 4.0 min (48 k-points) and 13 min (100 k-points) on 16 vCPUs (AMD EPYC).", "Our DFT code, r²SCAN single point (48 atoms, 100 k-points, spin-polarised): 14 min on 16 vCPUs (AMD EPYC).", "Together these used 8.3 vCPU-hours."]}}